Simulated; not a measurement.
{"material": "I4/mmm In(110) on P6₃mc CdS(11-20)", "family": "metals on semiconductors and insulators", "design": {"substrate": "CdS", "film": "In", "fit": 1}, "method": "One abrupt interface between two stoichiometric slabs in vacuum, at 0 K, with the film strained to the substrate. Indices are on the axes of each space group's standard setting. Each crystal was relaxed beforehand in r²SCAN+rVV10 in VASP. The learned potential PET-MAD ranked its faces and endings, and with D3 chose the arrangement, and but for magnetic metals and some other magnets set the film's thinning and inner displacements and each slab's far face, which DFT holds as they are. r²SCAN+rVV10 in our DFT code (PAW, 480 eV, dipole correction) relaxed up to 6 Å on each side of the interface, and the same atoms of each slab alone, for up to three pairs of endings. The values are those of the pair with the highest work of separation less the cost of its two cuts, which is the potential's less what the bare slabs gain in DFT. Band edges are those of the unstrained bulk crystals in HSE06, plus any spin–orbit shift from r²SCAN in VASP, lined up by the atoms' potentials in each slab's middle, and followed to the interface along any field there.", "check_against_measurements": {"summary": "The barriers were compared with published measurements on 249 pairs, whatever face was measured and with a pair's two barriers related by its measured gap, and were 0.45 eV off for electrons and 0.53 for holes (root mean square), with the largest misses on wide gaps. Their differences between two substrates under one metal beat predicting none, though for electrons only narrowly without the gaps of over 5 eV, but those between two metals on one substrate didn't: they were 0.44 eV off against 0.38, though 70% of those measured at 0.2 eV or more had the right sign. The works were compared with those of 62 pairs, mostly from liquid drops on ceramics or glass and then raised by 28% (the median by which the solid metals' calculated surface energies exceed their liquids' measured surface tensions), and were 0.76 J/m² too high on average, most of all on nitrides, SiC and diamond, and their differences were worse than predicting none (1.04 against 0.54 J/m²). The dipole is unchecked. Where two metals' barriers were calculated to differ by 0.65 eV or more, the measured difference was typically a third of that, so a ranking of metals is the calculation's, and may not hold in real contacts. The 25 electron barriers that were calculated at 0.6 eV or less, with 1.5 eV or more for holes, were 0.5 eV too low on average. About a fifth of the library was added after this comparison: most of its magnets, ordered alloys and semimetals, every crystal of over 24 atoms, and those with Pr, Nd or a noble gas. Eleven electron barriers with those metals, seven of them Cr's, were then 0.77 eV off, or 0.43 without Cr on BN, which was 2.2 eV too low. Three more were stopped unfinished.", "properties": {"electron barrier": {"bar": "missed, with an error in a change of substrate of 0.63 eV, against a bar of 0.40 and 1.31 for predicting no change", "least_change_taken_as_resolved": "0.65 eV"}, "hole barrier": {"bar": "missed, with an error in a change of substrate of 0.80 eV, against a bar of 0.40 and 1.71 for predicting no change", "least_change_taken_as_resolved": "0.8 eV"}}, "failed": {"a barrier's change between two metals on one substrate": "an error of 0.44 eV, against a bar of 0.40 and 0.38 for predicting no change", "work of separation": "an error in a change of 1.04 J/m², against a bar of 0.45 and 0.54 for predicting no change"}}, "warnings": ["Nothing tests how far the two crystals would react in time, or whether this interface could be grown. Other faces, endings or oxygen contents can give very different values."], "caution": "Some of these results are doubtful; see the notes after them.", "substrate": {"formula": "CdS", "space_group": "P6_3mc", "face": "(11-20)", "cells_in_the_ending": 1, "outer_planes_before_relaxing": "Cd₂S₂, Cd₂S₂ at 2.1 Å", "on_the_relaxed_bare_face": "each element's outermost atom lies at a depth of 0.0 Å for S and 0.6 Å for Cd", "hse06_gap_eV": 2.19, "r2scan_rvv10_gap_without_spin_orbit_coupling_eV": 1.59, "spin_orbit_coupling_included": true, "bare_ionisation_energy_eV": 6.67, "bare_electron_affinity_eV": 4.48}, "film": {"formula": "In", "space_group": "I4/mmm", "face": "(110)", "cells_in_the_ending": 1, "outer_planes_before_relaxing": "In, In at 2.3 Å", "note": "The lattice lengths are the unstrained crystal's, and the bare levels the strained film's.", "bare_work_function_eV": 3.97}, "fit": "9 cells of In(110) on 2 of CdS(11-20), with [1-1-1] along [1-101], in 97.2 Å² and 117 atoms; the film is strained by +1.5% and −3.6% in the plane and +2.5% along its normal", "values": {"electron_barrier_eV": 0.34, "hole_barrier_eV": 1.85, "work_of_separation_J_per_m2": 0.53, "shortest_distance_across_A": 2.59, "interface_dipole_eV": -0.85}, "standard_errors": {}, "definitions": {"electron_barrier_eV": "The substrate's conduction edge less the Fermi level.", "hole_barrier_eV": "The Fermi level less the substrate's valence edge.", "work_of_separation_J_per_m2": "The energy to part the interface into two relaxed slabs, with the film still strained.", "shortest_distance_across_A": "The shortest distance between an atom of the substrate and one of the film.", "interface_dipole_eV": "How far joining raises the film's levels against the substrate's, from where a common vacuum level puts them."}, "search": ["the learned potential PET-MAD, with D3's dispersion, relaxed 32 placings, and has a work of separation of 0.56 J/m² for this one", "CdS ends, before relaxing and in one cell of its face, in Cd₂S₂, Cd₂S₂ at 2.1 Å"], "other_endings": [], "bonding": "shortest distance across 2.59 Å (In–S, the film's atom first); contacts within 1.17 times their covalent radii and 0.7 Å of both atoms' shortest: In–S 4.1 per nm² at 2.59–2.68 Å, In–Cd 5.1 per nm² at 2.83–3.12 Å", "structure": {"cell_A": [[6.761, 7.187, 0.0], [-6.761, 7.187, 0.0], [0.0, 0.0, 43.2]], "symbols": "Cd Cd S S Cd Cd S S Cd Cd S S Cd Cd S S Cd Cd S S Cd Cd S S Cd Cd S S Cd Cd S S Cd Cd S S Cd Cd S S Cd Cd S S Cd Cd S S Cd Cd S S Cd Cd S S Cd Cd S S Cd Cd S S Cd Cd S S Cd Cd S S In In In In In In In In In In In In In In In In In In In In In In In In In In In In In In In In In In In In In In In In In In In In In", "substrate_atoms": 72, "positions_from_the_learned_potential_A": [[-0.33, 4.38, 7.83], [-3.71, 9.99, 7.83], [4.12, 4.92, 7.22], [0.74, 2.27, 7.22], [-0.01, 1.17, 9.34], [3.37, 6.02, 9.34], [-2.57, 8.43, 9.44], [0.81, 5.95, 9.44], [-0.02, 4.77, 11.53], [-3.4, 9.6, 11.53], [4.19, 4.81, 11.46], [0.81, 2.37, 11.46], [0.0, 1.2, 13.56], [3.38, 5.99, 13.56], [-2.54, 8.38, 13.56], [0.84, 5.99, 13.56], [0.0, 4.79, 15.63], [-3.38, 9.58, 15.63], [4.22, 4.79, 15.63], [0.84, 2.4, 15.63], [0.0, 1.2, 17.71], [3.38, 5.99, 17.71], [-2.54, 8.38, 17.71], [0.84, 5.99, 17.71], [0.01, 4.8, 19.77], [-3.41, 9.54, 19.76], [4.23, 4.73, 19.73], [0.82, 2.4, 19.81], [-0.0, 1.26, 21.91], [3.35, 5.97, 21.71], [-2.57, 8.34, 21.85], [0.81, 5.98, 21.89], [0.04, 4.94, 24.08], [-3.38, 9.58, 23.88], [4.22, 4.8, 23.8], [0.81, 2.49, 24.01], [-0.33, 11.57, 7.83], [3.05, 9.99, 7.83], [-2.64, 4.92, 7.22], [0.74, 9.46, 7.22], [-0.01, 8.35, 9.34], [-3.39, 6.02, 9.34], [4.19, 8.43, 9.44], [0.81, 13.13, 9.44], [-0.02, 11.95, 11.53], [3.36, 9.6, 11.53], [-2.57, 4.81, 11.46], [0.81, 9.56, 11.46], [0.0, 8.38, 13.56], [-3.38, 5.99, 13.56], [4.22, 8.38, 13.56], [0.84, 13.18, 13.56], [0.0, 11.98, 15.63], [3.38, 9.58, 15.63], [-2.54, 4.79, 15.63], [0.84, 9.58, 15.63], [0.0, 8.38, 17.71], [-3.38, 5.99, 17.71], [4.22, 8.38, 17.71], [0.84, 13.18, 17.71], [0.01, 11.99, 19.76], [3.39, 9.58, 19.76], [-2.53, 4.77, 19.76], [0.84, 9.59, 19.78], [-0.03, 8.36, 21.8], [-3.39, 5.93, 21.81], [4.22, 8.34, 21.83], [0.83, 13.23, 21.83], [0.06, 12.12, 23.96], [3.37, 9.34, 23.98], [-2.56, 4.62, 23.82], [0.82, 9.65, 23.83], [2.18, 11.51, 35.98], [-2.33, 4.32, 33.6], [2.18, 11.51, 31.25], [-2.53, 5.6, 28.48], [-4.14, 5.37, 25.72], [-2.33, 6.72, 35.98], [-0.08, 6.72, 33.6], [-2.33, 6.72, 31.25], [1.18, 7.88, 28.68], [-2.72, 7.92, 26.21], [-0.08, 9.12, 35.98], [2.18, 9.11, 33.6], [-0.08, 9.12, 31.25], [2.62, 10.3, 27.69], [-0.04, 9.22, 26.22], [4.43, 9.12, 35.98], [-0.08, 1.92, 33.6], [4.43, 9.12, 31.25], [-0.95, 3.0, 28.6], [4.67, 8.45, 26.36], [-0.08, 4.32, 35.98], [2.18, 4.32, 33.6], [-0.08, 4.33, 31.25], [2.0, 4.54, 28.79], [-0.1, 5.98, 26.74], [2.18, 6.72, 35.98], [4.43, 6.72, 33.6], [2.18, 6.72, 31.25], [4.4, 6.86, 28.98], [2.73, 6.26, 25.57], [-0.08, 13.91, 35.98], [-4.58, 6.72, 33.6], [-0.08, 13.91, 31.25], [-5.09, 7.2, 28.81], [-0.11, 13.5, 26.53], [-4.58, 9.12, 35.98], [-2.33, 9.11, 33.6], [-4.58, 9.12, 31.25], [-2.33, 9.0, 29.1], [1.27, 2.23, 26.64], [-2.33, 11.51, 35.98], [-0.08, 11.51, 33.6], [-2.33, 11.51, 31.25], [0.01, 11.5, 28.95], [-2.37, 11.16, 26.88]], "relaxed_positions_A": [[-0.33, 4.38, 7.83], [-3.71, 9.99, 7.83], [4.12, 4.92, 7.22], [0.74, 2.27, 7.22], [-0.01, 1.17, 9.34], [3.37, 6.02, 9.34], [-2.57, 8.43, 9.44], [0.81, 5.95, 9.44], [-0.02, 4.77, 11.53], [-3.4, 9.6, 11.53], [4.19, 4.81, 11.46], [0.81, 2.37, 11.46], [0.0, 1.2, 13.56], [3.38, 5.99, 13.56], [-2.54, 8.38, 13.56], [0.84, 5.99, 13.56], [0.0, 4.79, 15.63], [-3.38, 9.58, 15.63], [4.22, 4.79, 15.63], [0.84, 2.4, 15.63], [0.0, 1.2, 17.71], [3.38, 5.99, 17.71], [-2.54, 8.38, 17.71], [0.84, 5.99, 17.71], [0.01, 4.8, 19.79], [-3.4, 9.55, 19.78], [4.24, 4.73, 19.69], [0.82, 2.4, 19.8], [-0.01, 1.26, 21.91], [3.32, 6.02, 21.63], [-2.55, 8.34, 21.84], [0.8, 6.0, 21.9], [0.04, 4.95, 24.14], [-3.38, 9.61, 23.86], [4.25, 4.8, 23.63], [0.83, 2.49, 23.99], [-0.33, 11.57, 7.83], [3.05, 9.99, 7.83], [-2.64, 4.92, 7.22], [0.74, 9.46, 7.22], [-0.01, 8.35, 9.34], [-3.39, 6.02, 9.34], [4.19, 8.43, 9.44], [0.81, 13.13, 9.44], [-0.02, 11.95, 11.53], [3.36, 9.6, 11.53], [-2.57, 4.81, 11.46], [0.81, 9.56, 11.46], [0.0, 8.38, 13.56], [-3.38, 5.99, 13.56], [4.22, 8.38, 13.56], [0.84, 13.18, 13.56], [0.0, 11.98, 15.63], [3.38, 9.58, 15.63], [-2.54, 4.79, 15.63], [0.84, 9.58, 15.63], [0.0, 8.38, 17.71], [-3.38, 5.99, 17.71], [4.22, 8.38, 17.71], [0.84, 13.18, 17.71], [0.02, 11.99, 19.79], [3.38, 9.59, 19.77], [-2.53, 4.78, 19.74], [0.84, 9.59, 19.77], [-0.02, 8.39, 21.82], [-3.38, 5.95, 21.81], [4.21, 8.37, 21.82], [0.85, 13.25, 21.84], [0.05, 12.15, 23.98], [3.42, 9.39, 24.01], [-2.51, 4.64, 23.77], [0.87, 9.7, 23.81], [2.24, 11.37, 36.14], [-2.27, 4.18, 33.76], [2.24, 11.37, 31.4], [-2.37, 5.71, 28.54], [-4.13, 5.39, 25.68], [-2.27, 6.58, 36.14], [-0.01, 6.57, 33.76], [-2.27, 6.58, 31.4], [1.57, 7.81, 28.7], [-2.69, 7.92, 26.2], [-0.01, 8.97, 36.14], [2.24, 8.97, 33.76], [-0.01, 8.97, 31.4], [2.6, 10.51, 27.85], [0.06, 9.19, 26.22], [4.49, 8.97, 36.14], [-0.01, 1.78, 33.76], [4.49, 8.97, 31.4], [-1.0, 3.01, 28.73], [4.53, 8.51, 26.46], [-0.01, 4.18, 36.14], [2.24, 4.18, 33.76], [-0.01, 4.18, 31.4], [1.88, 4.43, 28.76], [-0.02, 6.16, 26.73], [2.24, 6.58, 36.14], [4.49, 6.57, 33.76], [2.24, 6.58, 31.4], [4.5, 6.75, 29.05], [2.9, 6.12, 25.53], [-0.01, 13.76, 36.14], [-4.52, 6.57, 33.76], [-0.01, 13.76, 31.4], [-5.12, 7.0, 28.87], [-0.28, 13.45, 26.57], [-4.52, 8.97, 36.14], [-2.27, 8.97, 33.76], [-4.52, 8.97, 31.4], [-2.37, 8.99, 29.2], [1.11, 1.97, 26.6], [-2.27, 11.37, 36.14], [-0.01, 11.36, 33.76], [-2.27, 11.37, 31.4], [-0.05, 11.34, 29.05], [-2.39, 11.02, 26.89]], "largest_force_eV_per_A": 0.066}, "notes_on_the_results": {"known_limit": "Against measurements of liquid metals on crystals with a gap, this method's works of separation did worse than predicting no change. They are those of ideal, clean faces, and can be many times the measured ones, above all on diamond, SiC and nitrides. ", "warnings": ["The joined cell has rearranged, moving an atom of In in In by 2.0 Å, and another search could end elsewhere.", "The calculated cell of In differs in shape from its measured one by over 5%, so the fit and the strains may not be the real crystal's.", "In the joined cell, through much of the slab of In, some distances between neighbours have changed by about 0.5 Å beyond any strain, so it may no longer have the structure that is named."]}, "run_times": ["structure search with the learned potential PET-MAD and D3 (117 atoms): 206 s on 16 vCPUs (AMD EPYC).", "r²SCAN+rVV10 potentials and edges of a bulk crystal in our DFT code (4 atoms): 5 s on 16 vCPUs (Intel Xeon).", "HSE06 band edges of a bulk crystal in our DFT code (4 atoms): 23 s on 16 vCPUs (Intel Xeon).", "r²SCAN+rVV10 relaxation of a slab in our DFT code, 3 runs (45 to 117 atoms): 33 to 247 s each on 16 vCPUs (AMD EPYC).", "r²SCAN+rVV10 single point of a slab in our DFT code, 3 runs (45 to 117 atoms): 22 to 424 s each on 16 vCPUs (AMD EPYC, Intel Xeon)."]}